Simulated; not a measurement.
{"material": "amorphous Sb₄₈Te₅₂", "family": "selector and phase-change alloys", "design": {"base": "Te", "second": "Sb", "second_percent": 48, "third": null, "third_percent": 0, "fourth": null, "fourth_percent": 0}, "nominal_atomic_percent": {"Sb": 48.0, "Te": 52.0}, "method": "A learned potential (a NEP) cooled 6 melts of about 100 atoms (starting temperature 1200 K) at 2.1 to 6.3 K/ps, under 0.3 GPa, and another, PET-MAD, annealed them. r²SCAN+rVV10 then relaxed each glass's atoms and volume at 0 K. The melts were cooled under a load, which was chosen to bring six trial glasses near their measured densities. So fast a quench leaves more disorder than a real glass has, and the composition may really crystallise or unmix. The cells were relaxed in r²SCAN+rVV10 at one k-point, without spin, first by VASP and then more tightly by our DFT code, which moved a cell's atoms by up to 1.29 Å. The density, the neighbours, the spectrum and HSE06's levels are our DFT code's, of the cells as it left them. The moduli, the formation energy and any dielectric constant are VASP's, of the cells as VASP had left them. A cell counts as relaxed if no force is over 0.15 eV/Å. A learned potential proposes how the ions follow a strain or a field, and directions in which it slides are pinned. That can leave one cell's modulus a fifth too high. The moduli are Voigt's averages, an upper bound. Neighbours are counted within 0.4 Å of the sum of their covalent radii but not across four-membered rings, and their means are over the atoms. The mean bond length averages each kind of bond's median. The formation energy is from the elements' crystals and molecules, whose runs had their own cutoff and k-meshes, with no correction. The electrons' responses are plain r²SCAN's. The spectrum is our DFT code's, of independent electrons on a 2×2×2 mesh, with the empty bands raised by HSE06's shift. Tauc's line is fitted where α is 100,000 to 400,000 per cm. The index is at 1550 nm, from that spectrum alone. The index leaves out the defects' absorption, below the Tauc gap or under 0.25 eV in r²SCAN. A nearly gapless cell's index can be a fifth from the others'. In plain r²SCAN the mean gap of the cells is 0.43 eV at Γ, but 0.27 eV on the spectrum's mesh, so a gap at Γ can overstate a cell's band gap.", "check_against_measurements": {"summary": "Against measurements on chalcogenide films and glasses, this method's mean error, and its root-mean-square error in a change, were: density 3% low and 4% (32 cases, and 1 with no value); Young's modulus 14% low and 20% (32 cases); index 7% high and 11% (18 cases); dielectric constant κ 4% high and 24% (8 cases, and 2 with no value); Tauc gap 22% low and 29% (27 cases). Over amorphous materials of all sorts, they were 1% high and 2% for 50 bond lengths, and 1% high and 13% for 53 coordination numbers. Between like materials the Tauc gap did no better than predicting no change. There were too few cases to judge dielectric constant κ. No formation energy or thermal conductivity was compared. The check didn't have our DFT code's relaxation, spectra and levels, so the errors with those are untested.", "properties": {"density": {"bar": "met", "least_change_taken_as_resolved": "10%"}, "Young's modulus": {"bar": "missed, with an error in a change of 20%, against a bar of 13% and 44% for predicting no change", "least_change_taken_as_resolved": "22%"}, "refractive index": {"bar": "missed, with an error in a change of 11%, against a bar of 3.5% and 22% for predicting no change", "least_change_taken_as_resolved": "13%"}, "mean bond length": {"bar": "missed, with an error in a change of 2.7% among films, against a bar of 2% and 22% for predicting no change", "least_change_taken_as_resolved": "4%"}, "mean coordination number": {"bar": "missed, with an error in a change of 13% (15% among films), against a bar of 10% and 69% for predicting no change", "least_change_taken_as_resolved": "17%"}}, "failed": {"Tauc gap, between like materials": "an error in a change of 29%, against a bar of 9% and 24% for predicting no change"}}, "caution": "Some of these results are doubtful; see the notes after them.", "density_g_per_cm3": {"mean": 5.865, "standard_error": 0.035, "cells": 5}, "youngs_modulus_gpa": null, "refractive_index": null, "tauc_gap_ev": {"mean": 0.583, "standard_error": 0.054, "cells": 5}, "mean_coordination": {"mean": 2.728, "standard_error": 0.04, "cells": 5}, "mean_bond_length_angstrom": {"mean": 2.891, "standard_error": 0.005, "cells": 5}, "formation_energy_ev_per_atom": {"mean": 0.025, "standard_error": 0.002, "cells": 5}, "reuss_lower_bound_on_youngs_modulus_gpa": null, "neighbours": {"Sb": {"Sb": {"number": 0.958, "median_distance_angstrom": 2.924}, "Te": {"number": 2.321, "median_distance_angstrom": 2.884}}, "Te": {"Sb": {"number": 2.142, "median_distance_angstrom": 2.884}, "Te": {"number": 0.077, "median_distance_angstrom": 2.897}}}, "spectrum": {"note": "Near and below the gap it includes the defect states that so fast a quench leaves. There one cell's transition can dominate, and so coarse a mesh can exaggerate it.", "photon_energy_ev": [0.1, 0.6, 1.1, 1.6, 2.1, 2.6, 3.1, 3.6], "epsilon_2": [0.0, 4.355, 11.23, 19.288, 23.697, 23.316, 19.59, 15.532]}, "each_cells_hse06_gap_between_levels_at_gamma_ev": [0.517, 0.704, 0.695, 0.704, 0.473], "hse06_shift_of_the_spectrum_ev": 0.235, "each_cells_refractive_index": [null, 4.914, 5.637, 4.979, 4.864], "notes_on_the_results": {"why_null": "Values of refractive_index and each_cells_refractive_index that aren't known to be sound are left out. Values of youngs_modulus_gpa and reuss_lower_bound_on_youngs_modulus_gpa that aren't known to be sound are left out.", "remarks": ["5 of the 6 melts showed Bragg peaks at first, and ended amorphous only when cooled again, faster.", "1 of the 6 melts ended with crystallites or stacked layers, and is left out.", "Cell 1 gave no response to a field. As VASP had left it, its gap in r²SCAN is under 0.25 eV on the spectrum's finer mesh, which is too narrow for a finite field, and its response is left out.", "Cell 2 gave no response to a field. As VASP had left it, its gap in r²SCAN is under 0.25 eV on the spectrum's finer mesh, which is too narrow for a finite field, and its response is left out.", "Cell 3 gave no response to a field. The electrons didn't reach self-consistency.", "HSE06's highest filled and lowest empty levels at Γ may be a defect's.", "HSE06's shift is how much further apart it puts the six levels on each side of the gap, on average, than r²SCAN does.", "Tauc's line is fitted to the cells' mean r²SCAN spectrum of independent electrons, raised by HSE06's shift, where α is 100,000 to 400,000 cm⁻¹.", "The cells that have a spectrum have a mean density of 5.865 g/cm³."]}, "run_times": ["melt and quench on a learned NEP in LAMMPS, and an anneal on PET-MAD-S 1.6, 6 runs (100 atoms): 1,393 to 1,902 s each on 4 vCPUs (AMD EPYC).", "r²SCAN+rVV10 relaxation in our DFT code, 5 runs (100 atoms): 92 to 424 s each on 8 vCPUs (AMD EPYC).", "r²SCAN optical spectrum and HSE06 levels in our DFT code, 5 runs (100 atoms): 138 to 395 s each on 16 vCPUs (AMD EPYC, Intel Xeon)."]}